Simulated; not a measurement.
{"series": "Ions by the loss of PH3 from Ga(PH3)X3, in the gas", "what_changes": "the ligand X", "about": "These values are gathered from the members' own records, and the series may have further members that aren't given here. A pair of members is compared in the methods that have both. The methods disagree on it if two put it in opposite orders, each by more than any stated margin, and it's otherwise too close to tell if one is within that margin. Signs are counted likewise. A percentage is null where the mean size is within the margin. Agreement between methods doesn't show that they're right.", "quantities": [{"quantity": "the threshold at 0 K of dissociative ionisation, in eV", "methods_and_checks": ["A threshold is the least energy that an electron has to bring for the parts at rest, with no barrier or resonance calculated, and a negative one means that the step gives out energy. Single points in PySCF, in a triple-zeta basis with diffuse functions (quadruple zeta for CCSD(T)), on ωB97X-D3(BJ) structures, with a shared spin–orbit shift and, unless the value is vertical, zero-point energy. A member may never have been made. Each ion has the lowest form that any start reached. Other isomers weren't searched for, and may lie lower. The check that follows covers only the members that are marked as within it. On 16 measured thresholds of dissociative ionisation (of halomethanes, three hydrides and three carbonyls), ωB97M-V is off by a mean of 0.25 eV (2.1%), which passes the limit of 3% that was set beforehand, as do its trends."], "members": [{"member": "e⁻ + GaH3(PH3) → GaH3⁺ (as loosely held pieces) + PH3 + 2 e⁻ (X = H)", "note": "GaH3⁺ has 1 stretched or broken Ga–H bond (2.17 Å). Without the long bond, its pieces are GaH2 (Hirshfeld charge +0.82) and H (Hirshfeld charge +0.18). So this value isn't comparable with an intact ion's.", "ωB97M-V": 10.67, "PBE0-D3(BJ)": 10.63, "r²SCAN-D4": 10.72, "B2GP-PLYP-D3(BJ)": 10.65, "CCSD(T)": 10.75}, {"member": "e⁻ + GaMe3(PH3) → GaMe3⁺ + PH3 + 2 e⁻ (X = Me)", "ωB97M-V": 8.83, "PBE0-D3(BJ)": 8.78, "r²SCAN-D4": 8.68, "B2GP-PLYP-D3(BJ)": 8.87, "CCSD(T)": 8.96}], "agreement": {"margin": 0.05, "all methods": {"on_each_member's_sign": {"agree": 2, "disagree": 0}, "on_each_pair's_order": {"agree": 1, "disagree": 0}}, "PBE0-D3(BJ) against ωB97M-V": {"on_each_member's_sign": {"agree": 2, "disagree": 0}, "on_each_pair's_order": {"agree": 1, "disagree": 0}, "mean_difference": -0.045, "mean_absolute_difference_as_percent_of_the_mean_size": 0.5, "mean_absolute_difference_in_changes_between_members_as_percent_of_their_mean_size": 0.5}, "r²SCAN-D4 against ωB97M-V": {"on_each_member's_sign": {"agree": 2, "disagree": 0}, "on_each_pair's_order": {"agree": 1, "disagree": 0}, "mean_difference": -0.05, "mean_absolute_difference_as_percent_of_the_mean_size": 1.0, "mean_absolute_difference_in_changes_between_members_as_percent_of_their_mean_size": 10.9}, "B2GP-PLYP-D3(BJ) against ωB97M-V": {"on_each_member's_sign": {"agree": 2, "disagree": 0}, "on_each_pair's_order": {"agree": 1, "disagree": 0}, "mean_difference": 0.01, "mean_absolute_difference_as_percent_of_the_mean_size": 0.3, "mean_absolute_difference_in_changes_between_members_as_percent_of_their_mean_size": 3.3}, "CCSD(T) against ωB97M-V": {"on_each_member's_sign": {"agree": 2, "disagree": 0}, "on_each_pair's_order": {"agree": 1, "disagree": 0}, "mean_difference": 0.105, "mean_absolute_difference_as_percent_of_the_mean_size": 1.1, "mean_absolute_difference_in_changes_between_members_as_percent_of_their_mean_size": 2.7}}}, {"quantity": "the threshold at 0 K of dissociative attachment, with the electron on what remains, in eV", "methods_and_checks": ["A threshold is the least energy that an electron has to bring for the parts at rest, with no barrier or resonance calculated, and a negative one means that the step gives out energy. Single points in PySCF, in a triple-zeta basis with diffuse functions (quadruple zeta for CCSD(T)), on ωB97X-D3(BJ) structures, with a shared spin–orbit shift and, unless the value is vertical, zero-point energy. A member may never have been made. Each ion has the lowest form that any start reached. Other isomers weren't searched for, and may lie lower. Thresholds of attachment aren't checked against measurements."], "members": [{"member": "e⁻ + GaH3(PH3) → GaH3⁻ + PH3 (X = H)", "ωB97M-V": 0.18, "PBE0-D3(BJ)": 0.19, "r²SCAN-D4": 0.11, "B2GP-PLYP-D3(BJ)": 0.3, "CCSD(T)": 0.17}, {"member": "e⁻ + GaMe3(PH3) → GaMe3⁻ + PH3 (X = Me)", "ωB97M-V": 0.45, "PBE0-D3(BJ)": 0.46, "r²SCAN-D4": 0.37, "B2GP-PLYP-D3(BJ)": 0.53, "CCSD(T)": 0.41}], "agreement": {"margin": 0.05, "all methods": {"on_each_member's_sign": {"agree": 2, "disagree": 0}, "on_each_pair's_order": {"agree": 1, "disagree": 0}}, "PBE0-D3(BJ) against ωB97M-V": {"on_each_member's_sign": {"agree": 2, "disagree": 0}, "on_each_pair's_order": {"agree": 1, "disagree": 0}, "mean_difference": 0.01, "mean_absolute_difference_as_percent_of_the_mean_size": 3.2, "mean_absolute_difference_in_changes_between_members_as_percent_of_their_mean_size": 0.0}, "r²SCAN-D4 against ωB97M-V": {"on_each_member's_sign": {"agree": 2, "disagree": 0}, "on_each_pair's_order": {"agree": 1, "disagree": 0}, "mean_difference": -0.075, "mean_absolute_difference_as_percent_of_the_mean_size": 23.8, "mean_absolute_difference_in_changes_between_members_as_percent_of_their_mean_size": 3.7}, "B2GP-PLYP-D3(BJ) against ωB97M-V": {"on_each_member's_sign": {"agree": 2, "disagree": 0}, "on_each_pair's_order": {"agree": 1, "disagree": 0}, "mean_difference": 0.1, "mean_absolute_difference_as_percent_of_the_mean_size": 31.7, "mean_absolute_difference_in_changes_between_members_as_percent_of_their_mean_size": 14.8}, "CCSD(T) against ωB97M-V": {"on_each_member's_sign": {"agree": 2, "disagree": 0}, "on_each_pair's_order": {"agree": 1, "disagree": 0}, "mean_difference": -0.025, "mean_absolute_difference_as_percent_of_the_mean_size": 7.9, "mean_absolute_difference_in_changes_between_members_as_percent_of_their_mean_size": 11.1}}}]}